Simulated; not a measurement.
{"formula": "Mn2Ni2IrPtAl2", "space_group": "P-4m2", "property": "magnetocrystalline anisotropy and orbital moments", "method": {"name": "r²SCAN with spin–orbit coupling, in the projected form, by second variation, summed by tetrahedra, without the spins' canting", "program": "dft", "known_error": "On 20 ferromagnetic metals in our tests, given their measured structures and orders, it had the measured easy direction for 16 and the anisotropy constant within a factor of two for 10, but another order can reverse its sign. r²SCAN has no unique form for spins that can tilt. On 60 random magnets with small cells, in the DFT code but with smearing, older PAW data and coarser k-meshes, the spin–orbit part in its multicollinear form, which we trust less, differed from the projected form's by a median of 21%, and had the other sign for 6."}, "notes": ["With so heavy an element, second variation can be a third off a self-consistent result.", "The anisotropy is for 0 K, and includes the dipolar energy. We haven't tested the orbital moments against measurements.", "An element's sites are numbered as they come in the structure.", "The remaining notes are on the crystal's structure and ground state.", "r²SCAN can give a metal moments that are too large, or that the real one lacks, and can choose the wrong order."], "values": {"anisotropy_constant_MJ_per_m3": -0.49, "anisotropy_energy_meV_per_magnetic_atom": -0.081, "easy_plane_at_right_angles_to": "c", "direction_is_clear_of_the_k_point_error": true, "field_that_turns_it_out_of_the_plane_T": 1.1, "spin_magnetisation_T": 1.07, "orbital_moments_μB": {"spins along c": {"Mn": 0.03, "Ni1": 0.029, "Ni2": 0.032, "Ir": 0.033, "Pt": 0.043, "Al": -0.005}, "spins along a": {"Mn": 0.028, "Ni1": 0.031, "Ni2": 0.033, "Ir": 0.04, "Pt": 0.036, "Al": -0.004}}}, "structure": {"cell": {"a": 4.189, "c": 6.043}, "sites": [["Mn", "2g", 0, 0.5, 0.2483], ["Ni", "1a", 0, 0, 0], ["Ni", "1c", 0.5, 0.5, 0.5], ["Ir", "1b", 0.5, 0.5, 0], ["Pt", "1d", 0, 0, 0.5], ["Al", "2g", 0, 0.5, 0.7539]], "relaxed_in": "r²SCAN", "starting_structure": "a calculated one from the Open Quantum Materials Database"}, "ground_state": {"method": "r²SCAN", "program": "dft", "energy_above_hull_meV_per_atom": 26, "magnetic_order": "ferromagnetic"}, "notes_on_the_results": {"notes": ["Spin–orbit coupling is added to the collinear state by second variation. In r²SCAN the spin moments within atomic spheres are Mn 3.78, Ni1 0.78, Ni2 0.76, Ir 0.45, Pt 0.25 μB. The magnetic atoms are taken to be those of Mn, Ni1 and Ni2.", "The spins lie in the plane at right angles to c. Along c they cost 0.081 meV per magnetic atom more, so K = −0.49 MJ/m³, to within about 0.21 from the k-points and how they are summed.", "In meV per magnetic atom, the energy along a less that along c is made of −0.079 from spin–orbit coupling in second variation with smearing, −0.002 from removing the smearing and +0.001 from the dipolar fields between the atoms (without a sample's shape). Half the change in each element's spin–orbit energy is Mn +0.000, Ni −0.019, Ir +0.009, Pt −0.046, Al +0.000. That splits what two elements cause together equally between them, and would add up to the first part if second order were exact.", "Orbital moments are means over a site's atoms, projected on orthogonalised (Löwdin) atomic orbitals, in second variation, and positive where parallel to the atom's spin.", "As a magnet it has no easy axis, and so no magnetic hardness.", "The dipolar part is summed over the spin density of the run without spin–orbit coupling. It leaves out each atom's field on itself, taking an atom to be all the points that lie nearest to it.", "In its projected form, r²SCAN sees the spin density only along the direction that is being tested, so a tilt of the spins away from that direction has no exchange field. Symmetry lets the spins cant when they lie along some of these directions. The projected form leaves out the energy of that canting, which can exceed the whole anisotropy, and reverse its sign.", "The finest k-mesh has 11,664 points. The directions' energies are summed on it by tetrahedra, which have no smearing but converge more slowly with the k-mesh. The density, the spin and orbital moments and the elements' shares have a Gaussian smearing of 0.1 eV. The PAW data and the cutoff, of 627 eV, are the defaults of the DFT code."]}, "run_times": {"this_property": ["r²SCAN single point (8 atoms, 432 k-points, spin-polarised): 36 s on 4 vCPUs (Intel Xeon).", "NumPy and SciPy, dipolar sum over the spin density: 3 s on 4 vCPUs (Intel Xeon).", "r²SCAN single point with force-theorem magnetic anisotropy, continued from the converged state, 2 runs (8 atoms, 432 k-points, spin-polarised): 5.1 min (3,456-point k-mesh for the non-self-consistent bands) and 9.6 min (11,664-point k-mesh for the non-self-consistent bands) on 4 vCPUs (Intel Xeon).", "Together these used 61 vCPU-minutes."]}}